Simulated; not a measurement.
{"formula": "YZrIn2", "space_group": "Pmmm", "property": "electric field gradients and quadrupole couplings", "method": {"name": "r²SCAN", "program": "dft", "known_error": "In our tests on 74 crystals, none a known magnet or with a U, 83 quadrupole couplings lay typically 10% from the measured ones, but small ones can be far off, and in four salts with nearly degenerate d orbitals Fe's Mössbauer splittings were mostly 1.6 to 3 times too large."}, "notes": ["The gradients are for atoms at rest. Vzz is the tensor's principal value of largest size. A coupling is the size of eQVzz/h, for the isotope's tabulated quadrupole moment Q (Stone, IAEA, INDC(NDS)-0833, 2021).", "Spin–orbit coupling is left out, which can move the gradients at and beside In. In our tests it moved some heavy elements' by next to nothing, and Bi's in Bi₂Se₃ by over half.", "The gradients are those of the magnetic state, whose order, uneven filling of the orbitals or slight distortion can give a site a gradient or an asymmetry that the structure's symmetry forbids. Where it makes a site's atoms differ, the largest is given. An NQR line leaves out the hyperfine field of that order, which would split it.", "The remaining notes are on the crystal's structure and ground state.", "r²SCAN can give a metal moments that are too large, or that the real one lacks, and can choose the wrong order."], "caution": "Some of these results are doubtful; see the notes after them.", "values": {"sites": {"Y": {"Vzz_1e21_V_per_m2": -4.76, "asymmetry": 0.67}, "Zr": {"Vzz_1e21_V_per_m2": -5.37, "asymmetry": 0.45, "isotope": "91Zr", "quadrupole_coupling_size_MHz": 22.9, "highest_NQR_line_MHz": 6.61}, "In": {"Vzz_1e21_V_per_m2": -14.2, "asymmetry": 0.02, "Vzz_axis": "along b", "isotope": "115In", "quadrupole_coupling_size_MHz": 266, "highest_NQR_line_MHz": 44.3}}}, "structure": {"cell": {"a": 3.265, "b": 4.415, "c": 6.668}, "sites": [["Y", "1a", 0, 0, 0], ["Zr", "1c", 0, 0, 0.5], ["In", "2t", 0.5, 0.5, 0.2671]], "relaxed_in": "r²SCAN", "starting_structure": "a calculated one from the Alexandria database"}, "ground_state": {"method": "r²SCAN", "program": "dft", "energy_above_hull_meV_per_atom": 43, "magnetic_order": "antiferromagnetic", "kind_of_order_is_decided_in_this_method": false}, "notes_on_the_results": {"notes": ["By Löwdin's projections, In's p orbital along the axis of Vzz holds 0.94 electrons, and the two across it 0.72 each on average. These counts move charge from anions to cations, so they compare only between sites with like neighbours, and to about 0.03 electron. In our tests such counts followed large changes of a gradient, but not always those of about 10%.", "At Y and Zr, a coarser mesh of k-points may change the gradient by up to a quarter, or by 0.04 × 10²¹ V/m² where it is small.", "The remaining notes are on the crystal's structure and ground state.", "The magnetic order is undecided, since the lowest states are too close to rank with confidence."]}, "run_times": {"this_property": ["r²SCAN single point with electric field gradients, 2 runs (8 atoms, spin-polarised): 42 s (960 k-points) and 86 s (2,052 k-points) on 16 vCPUs (AMD EPYC).", "r²SCAN single point (8 atoms, 1,152 k-points, spin-polarised): 39 s on 16 vCPUs (AMD EPYC).", "Together these used 45 vCPU-minutes."]}}